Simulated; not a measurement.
{"formula": "Pr2(HPO3)3·H2O", "space_group": "P2_1/c", "property": "point defect", "of": {"defect": "Hf on Pr's site", "site": ["Pr", "4e", 0.0903, 0.2129, 0.4619]}, "method": {"name": "HSE06 supercell at one k-point, with the atoms held where r²SCAN left them after a search in PBEsol, and corrected for its size", "program": "VASP 6.6.1, with our DFT code for the band gap and the permittivities, and pydefect 0.10.1 for the correction", "known_error": "Twenty donors' levels were 0.13 eV from measured ones on average, but the eight deeper than 0.1 eV were 0.3 off and the worst 1.2."}, "notes": ["Where Hf has a partly filled d or f shell, its levels are less sure, since its structures and spins are r²SCAN's, and a hybrid too can misplace such a shell.", "The remaining notes are on the crystal's structure and ground state.", "Pr is calculated as trivalent, with its 4f electrons held in the core, so their moment and levels are left out. Its PAW file is pslibrary's, regenerated with an added f projector that was set by agreement with VASP.", "The gap in r²SCAN is usually too narrow, but the 4f levels that are left out, above all Pr's and Tb's, can really lie inside a wide gap, and make the real one narrower still."], "caution": "Some of these results are doubtful; see the notes after them.", "structure": {"cell": {"a": 9.634, "b": 8.048, "c": 13.611, "beta": 113.51}, "sites": [["Pr", "4e", 0.0903, 0.2129, 0.4619], ["Pr", "4e", 0.317, 0.0791, 0.2676], ["H", "4e", 0.1439, 0.7453, 0.3339], ["H", "4e", 0.2784, 0.0713, 0.8298], ["H", "4e", 0.3053, 0.7294, 0.5213], ["H", "4e", 0.3603, 0.0307, 0.7515], ["H", "4e", 0.5026, 0.6077, 0.4794], ["P", "4e", 0.0446, 0.6159, 0.3289], ["P", "4e", 0.2678, 0.6953, 0.1001], ["P", "4e", 0.4447, 0.2489, 0.0542], ["O", "4e", 0.0571, 0.1682, 0.1142], ["O", "4e", 0.0609, 0.0885, 0.2895], ["O", "4e", 0.1398, 0.0362, 0.8797], ["O", "4e", 0.1444, 0.5641, 0.0446], ["O", "4e", 0.1924, 0.6718, 0.6435], ["O", "4e", 0.3362, 0.1894, 0.1052], ["O", "4e", 0.3447, 0.1165, 0.7973], ["O", "4e", 0.3431, 0.1557, 0.4529], ["O", "4e", 0.4115, 0.6185, 0.181], ["O", "4e", 0.4179, 0.6597, 0.8707]], "relaxed_in": "r²SCAN", "starting_structure": "a measured one from the Crystallography Open Database"}, "values": {"host_band_gap_eV": 7.43, "stable_charges": [1, -1, -3], "transition_levels": [{"charges": "+1/-1", "above_valence_band_eV": 5.17, "below_conduction_band_eV": 2.25}, {"charges": "-1/-3", "above_valence_band_eV": 6.2, "below_conduction_band_eV": 1.23}]}, "ground_state": {"method": "r²SCAN", "program": "our DFT code", "energy_above_hull_meV_per_atom": 29, "magnetic_order_without_4f_moments": "none"}, "notes_on_the_results": {"notes": ["Charges from +1 to −3 were calculated, in a supercell of 160 atoms whose images lie 12.6 Å apart. There, at one mean-value k-point, away from Γ, VASP relaxed 19 defect structures with PBEsol, and then, with r²SCAN, the best at each charge that the defect held. A relaxation stops, often at its first step in the second functional, once it is predicted to gain under 4 meV more in the first or 8 meV in the second, and that gain is counted. One that runs out of steps may have up to 50 meV left. The size correction (after Kumagai and Oba) uses a static permittivity of 6.5 to 7.5 by axis. Of two sites it is on the one that is lowest at a charge of +1, by 0.05 eV in PBEsol. Its other charges were started only there, and on another site its levels may differ.", "VASP then ran HSE06 on five of the defect's structures and on the perfect cell, with the atoms held. Those are the states that were stable in r²SCAN or might become so, and the hybrid hasn't tested any other charge. The valence-band top is the perfect cell's highest level, moved by r²SCAN's step from its k-point to the true top, and the gap of 7.4 eV is HSE06's by our DFT code. The 4f electrons of Pr are held in the core, so any band edge, level or trapping that they would bring is left out.", "As the Fermi level rises through the gap, the defect's charge goes from +1 to −1, then −3. (+1/−1) lies 5.17 eV above the valence-band top and 2.25 eV below the conduction-band bottom. It takes more than one electron at once (negative U), and there the charge 0 lies 0.57 eV higher. (−1/−3) lies 6.20 eV above the valence-band top and 1.23 eV below the conduction-band bottom. It takes more than one electron at once (negative U), and there the charge −2 lies 0.53 eV higher.", "Counting from the valence-band top, the study from r²SCAN's energies, in the same gap, has (+1/−1) at 5.12 eV; (−1/−3) at 6.21 eV.", "At a charge of +1, it has 8 O at 2.11 to 2.69 Å, where Pr had 8 O at 2.42 to 2.69 Å. At a charge of −1, it has 7 O at 1.84 to 2.33 Å, where Pr had 8 O at 2.42 to 2.69 Å, and lies 0.3 Å off the site, and one H atom has moved 2.2 Å away from the defect's site. At a charge of −3, it has 6 O at 1.86 to 2.42 Å, where Pr had 8 O at 2.42 to 2.69 Å, and lies 0.4 Å off the site, and 2 O atoms have moved 1.9 to 2.0 Å off their sites.", "Places off the site weren't searched at a charge of +1, and so small an ion may lie lower at one. Only the nearest neighbours are listed, so longer bonds may be left out.", "HSE06 often makes so wide a gap too narrow, by a few tenths of an eV or, in the widest, by over 2 eV, so levels may lie further from one edge or both than is given, and one just inside the true gap may be missed."]}, "run_times": {"this_property": ["Our DFT code, r²SCAN single point (80 atoms, 12 k-points): 16 s on 16 vCPUs (Intel Xeon).", "Our DFT code, HSE06 single point with band energies (80 atoms, 9 k-points, bands at 2 k-points): 4.7 min on 32 vCPUs (Intel Xeon).", "Our DFT code, r²SCAN single point with band energies (80 atoms, 24 k-points, bands at 4 k-points): 43 s on 16 vCPUs (Intel Xeon).", "Our DFT code, r²SCAN DFPT Γ-point phonons, permittivity and Born charges with their ground state (80 atoms, 12 k-points): 75 min on 16 vCPUs (AMD EPYC).", "pydefect, finite-size charge corrections, 29 runs: 2 to 4 s each on 4 vCPUs (AMD EPYC), summing to 77 s.", "Its runs, timed or not, include those on the perfect crystal, and the semilocal search for the defect's structures."]}}